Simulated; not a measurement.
{"molecule": "PCl5", "what": "The cross section and rate for the ionisation of phosphorus pentachloride by electrons, with its polarisability, in the gas", "formula": "Cl5P", "about": "Each species is calculated as one molecule in vacuum, in its lowest form found. Molecules are chosen to fill series, and some have never been made.", "series": ["The ions of MCl5, in the gas", "The ions of PClₙ, in the gas"], "method": {"structure": "The lowest form found of the neutral, a singlet, from starts that the learned potential OrbMol-v2 proposed. It was relaxed in ωB97X-D3(BJ), in PySCF.", "cross_section": "The binary-encounter-Bethe (BEB) model of Kim and Rudd (Phys. Rev. A 50, 3954), a formula with no fitted constant, on the binding and kinetic energies of Hartree–Fock orbitals from PySCF 2.15.1. Those are in def2-TZVP. The level with the largest share (94%) of the orbital that ωB97X-D3(BJ)'s ion lacks is moved to ωB97M-V's vertical ionisation energy, as is any that lies above that, and the others keep Hartree–Fock's energies, which are often too deep. The rates depend strongly on those levels, so they're rougher than the peak. It's the total over all the ions that a collision gives, but leaves out excitation followed by autoionisation. Orbitals of like energies are listed together. Atoms beyond Ne have that basis uncontracted, and SBKJC core potentials, after Huo and Kim (Chem. Phys. Lett. 319, 576). Ionisation from those cores is left out.", "on_G₀W₀'s_levels": "The same sum, on ωB97X-D3(BJ)'s orbitals in that basis, with their binding energies from PySCF's G₀W₀ (density-fitted, by analytic continuation), and with no level moved. Each estimates a band of the photoelectron spectrum, without spin–orbit coupling, though beyond about 20 eV a real band often breaks up into satellites. Levels that DFT puts deeper than 40 eV only keep DFT's energies, and are marked so. A level's make-up is Löwdin's, in the free atoms' orbitals.", "dipole_and_polarisability": "ωB97M-V without its VV10 term, in PySCF, with all electrons in x2c-TZVPPall and diffuse functions. The polarisability is the electronic part alone, from the dipole in small static fields."}, "checks_against_measurements": ["On 13 measured peak cross sections of main-group molecules (etchants, CO2 and halides of Si, Ga, Ge and Sn), BEB on Hartree–Fock's levels is off by a mean of 1.54 Å² (20.6%), and it misses the limits that were set beforehand (20% in values, 50% in their differences, and 85% of those with the right sign). Its mean signed error is -9.8%, and its largest is 3.71 Å². Its differences between related molecules are 38% off, and 10 of the 11 that are clearly not zero have the right sign. On those 13, BEB on G₀W₀'s levels is off by 22.7%, and misses the limits too. On 7 more (alcohols, oxides of nitrogen and C2H2), which are too few to judge, the two are off by 12.5% and 20.6%, or 16.1% and 19.5% with a rough value for SiMe4.", "The rates, and the cross sections away from the peak, aren't checked.", "On 240 measured photoelectron bands up to 20 eV, of 50 small closed-shell molecules with no metal (matched in order), G₀W₀ is off by a mean of 0.24 eV (1.6%) and at most 1.0 eV, which passes the limit of 3% that was set beforehand. On 58 measured first bands of closed shells, many with heavy atoms, G₀W₀ is off by a mean of 0.15 eV (1.3%) and at most 0.5 eV, which passes the limit of 3% that was set beforehand. Radicals' aren't checked.", "On 16 measured polarisabilities (of hydrides, halides, three metallocenes and OsO4), ωB97M-V is off by a mean of 0.31 Å³ (3.6%), which passes the limit of 6% that was set beforehand, as do its trends. Its mean signed error is -2.2%, and its largest is 0.93 Å³. Its differences between related molecules are 11% off, and 23 of the 23 that are clearly not zero have the right sign."], "vertical_ionisation_energy_eV": {"ωB97M-V": 10.93, "PBE0-D3(BJ)": 10.48, "r²SCAN-D4": 10.14, "B2GP-PLYP-D3(BJ)": 10.73, "CCSD(T)": 10.95}, "Hartree–Fock_orbitals_[binding_eV,kinetic_eV,electrons]": [[11.9, 27.0, 4, "moved to the ionisation energy"], [12.6, 24.6, 4], [12.9, 26.6, 4], [13.5, 24.8, 2], [14.4, 23.4, 4], [15.4, 20.9, 4], [17.7, 20.8, 6], [22.4, 18.0, 2], [29.3, 16.4, 2], [30.2, 14.0, 2], [31.3, 14.7, 4], [33.9, 10.2, 2]], "BEB_cross_section_Å²": {"12 eV": 0.25, "15 eV": 1.87, "20 eV": 6.0, "30 eV": 11.9, "50 eV": 16.7, "70 eV": 17.7, "100 eV": 17.0, "200 eV": 13.2, "500 eV": 7.6, "1000 eV": 4.56}, "its_peak": {"eV": 72, "Å²": 17.7}, "BEB_rate_coefficient_for_Maxwellian_electrons_m³_per_s": {"kT = 2 eV": {"value": 2.6e-16, "with_the_methods'_highest_and_lowest_ionisation_energies": [2.6e-16, 3.6e-16]}, "kT = 3 eV": {"value": 2.7e-15, "with_the_methods'_highest_and_lowest_ionisation_energies": [2.7e-15, 3.2e-15]}, "kT = 5 eV": {"value": 2e-14, "with_the_methods'_highest_and_lowest_ionisation_energies": [2e-14, 2.3e-14]}, "kT = 10 eV": {"value": 1.2e-13, "with_the_methods'_highest_and_lowest_ionisation_energies": [1.2e-13, 1.2e-13]}}, "on_G₀W₀'s_levels": {"G₀W₀_levels_[binding_eV,kinetic_eV,electrons,make-up]": [[11.1, 27.2, 4, "100% Cl 3p"], [11.8, 24.7, 4, "99% Cl 3p"], [12.1, 26.2, 2, "98% Cl 3p"], [12.4, 27.5, 2, "96% Cl 3p"], [12.6, 25.1, 2, "100% Cl 3p"], [13.5, 23.5, 4, "97% Cl 3p"], [14.2, 20.8, 4, "98% Cl 3p"], [16.2, 20.4, 2, "62% Cl 3p, 22% P 3p"], [16.6, 21.0, 4, "64% Cl 3p, 23% P 3p"], [20.3, 18.1, 2, "40% Cl 3s, 35% Cl 3p"], [24.8, 16.6, 2, "99% Cl 3s"], [25.5, 14.0, 2, "77% Cl 3s, 21% P 3p"], [26.6, 14.8, 4, "81% Cl 3s"], [28.8, 10.0, 2, "57% Cl 3s, 33% P 3s"]], "BEB_cross_section_Å²": {"12 eV": 0.246, "15 eV": 2.6, "20 eV": 7.38, "30 eV": 13.9, "50 eV": 19.1, "70 eV": 19.9, "100 eV": 19.0, "200 eV": 14.6, "500 eV": 8.3, "1000 eV": 4.96}, "its_peak": {"eV": 68, "Å²": 19.9}, "BEB_rate_coefficient_for_Maxwellian_electrons_m³_per_s": {"kT = 2 eV": 3.4e-16, "kT = 3 eV": 3.4e-15, "kT = 5 eV": 2.5e-14, "kT = 10 eV": 1.4e-13}, "agreement": "Its first level, at 11.11 eV, is 1% above ωB97M-V's vertical ionisation energy without its spin–orbit shift. Its peak is 13% above that on Hartree–Fock's levels, and its rate at kT = 3 eV is 27% above theirs."}, "in_ωB97M-V": {"dipole_moment_D": 0.0, "mean_polarisability_Å³": 14.3}, "atoms_in_ωB97X-D3(BJ)_Å": "P 0.000 0.000 0.000; Cl 1.324 1.651 -0.077; Cl 1.158 -0.862 1.404; Cl -1.324 -1.651 0.080; Cl 0.341 -0.366 -1.950; Cl -1.499 1.228 0.547", "run_times": ["ωB97X-D3(BJ) relaxations of a neutral species, with its vibrations, and its single points in four functionals and with spin–orbit coupling, and its ions at that structure, its Hartree–Fock orbitals and its dipole in small fields, in PySCF (6 atoms): 290 s on 8 vCPUs (AMD EPYC).", "ωB97X-D3(BJ) single points of a neutral and its cation, with the neutral's Hartree–Fock orbitals and G0W0 levels, in PySCF (6 atoms): 100 s on 4 vCPUs (AMD EPYC)."]}